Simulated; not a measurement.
{"material": "amorphous SiO₂/largely crystalline HfO₂ with an oxide layer of 75% Tc and 25% Be", "family": "dipole layers between amorphous silica and largely crystalline hafnia", "design": {"dopant": "Be", "codopant": "Tc", "share": 75}, "added_cations_1e14_per_cm2": {"Be": 1.81, "Tc": 5.44}, "method": "Learned potentials made this structure. NEP89 quenched the two films, and PET-MAD relaxed them, and then, with every mass set to 25 u, melted the middle of the stack at 5000 K, held it at 3200 K for 4.5 ps, cooled it to 1400 K in 9 ps and then to 100 K, and relaxed it. r²SCAN at 500 eV (PAW, Γ point, dipole correction) then relaxed it for up to 12 steps, towards 0.12 eV/Å. Atoms tagged 0 stayed where the potentials put them, and those tagged 2 moved as one body. The undoped stacks' and crystalline oxides' values were calculated beforehand in the DFT code, with the same PAW files. A threshold shift is the vacuum step of a blank, which is the same stack with a layer of HfO₂, less this stack's. In trials with Tc alone, no chain of bonds joined the silica to the hafnia in 8 of 11 cells. The shift of such a cell is that of two separate faces with the oxide between them, and not of a bonded gate stack.", "check_against_measurements": "This method missed its check: for six elements, differences between mean shifts were 0.32 V off, where 0.25 was allowed and predicting no change gives 0.44. That supports a large change's direction, and not its size. The other quantities are unchecked. No measured shift was compared for Be. No measured shift was compared for Tc.", "limits": "There is no silicon channel, gate metal or fixed charge, and the layer was put at the interface by hand. The potentials have no explicit long-range electrostatics. PET-MAD's energies favour large dipoles more than r²SCAN's do, so it probably exaggerates differences between layers. The slab's free faces can set its gap. The melt's height is fixed by an assumed volume for each oxide, which the added thickness mostly repeats.", "note": "This is one small glass. Its step scatters from glass to glass by 0.6 to 1.2 V, depending on the layer, so only the mean of many is a prediction. A state's shares are as the DFT code divides it among the atoms, and another division would give other shares.", "zero_of_the_shifts": "The blank only adds HfO₂ to HfO₂, which should shift nothing, yet its vacuum step lies 0.26 ± 0.05 V from that of the stack with no layer, for an unknown cause. So the zero of these shifts is unsure by about that much, and those from the blank were mostly more negative than the measured ones.", "r2SCAN": {"vacuum_step_hafnia_less_silica_eV": -2.346, "slab_gap_eV": 1.227, "highest_filled_state_shares": {"Si": 0.04, "O": 0.96, "Hf": 0.0, "Tc": 0.0, "Be": 0.0}, "lowest_empty_state_shares": {"Si": 0.0, "O": 0.47, "Hf": 0.03, "Tc": 0.5, "Be": 0.0}, "threshold_shift_V": 0.942, "largest_force_left_eV_per_angstrom": 0.091, "dopants": {"Be": {"effective_coordination_number": 3.1, "oxygen_bond_angstrom": 1.574, "share_of_its_oxygens_on_Si": 0.0, "share_of_its_oxygens_on_Hf": 0.67}, "Tc": {"effective_coordination_number": 3.97, "oxygen_bond_angstrom": 1.723, "share_of_its_oxygens_on_Si": 0.0, "share_of_its_oxygens_on_Hf": 0.4}}, "Si_O_Si_bridges": 48, "oxygens_on_one_Si": 0, "O_O_bonds": 0}, "structure_from_the_learned_potentials": {"cell_angstrom": [10.5, 10.5, 31.0], "elements": "Si O Si O O Si Si O Si O O O O Si O Si O O O O Si O Si O O Si Si Si O O O O Si O O Si O O O Si O O O Si O Si O O O O O O O Si Si O O O O O O O Si Si Si O Si O O Si O O O Hf O O O Hf Hf O Hf O O O O O O O O O O Hf O O O Hf O O O Hf O O O O O Hf O O O Hf O Hf O Hf Hf O Hf O O O O O Hf Hf O Hf Hf O O O Hf O Hf Hf O O Hf O O O Hf O Hf Hf O Tc O O O Tc O O Be O O O O O O Be Tc O Tc O O O Tc O O O O O O Tc O", "tags": "0000110001101111111110100001111010101101010011010100110011100000000011001221112122121221222111111121221122212212212212111222111122122112212221111111111111111111111111111111111", "positions_angstrom": [[4.75, 7.036, 8.536], [2.42, 5.132, 5.79], [0.911, 1.338, 6.055], [9.968, 1.146, 5.286], [8.307, 0.645, 11.885], [7.34, 5.636, 9.2], [4.015, 5.354, 6.167], [6.361, 6.863, 8.746], [9.177, 10.267, 5.719], [10.271, 8.104, 9.795], [5.641, 0.619, 11.738], [8.077, 5.046, 7.888], [1.965, 3.871, 12.374], [4.244, 0.685, 10.911], [6.359, 4.631, 10.034], [0.147, 8.221, 11.392], [3.112, 4.446, 10.124], [9.637, 7.206, 12.194], [4.532, 0.776, 9.308], [2.162, 8.818, 9.153], [1.74, 4.676, 9.289], [4.184, 5.686, 7.776], [2.936, 8.447, 10.528], [8.884, 2.545, 8.0], [4.571, 6.675, 5.379], [6.017, 2.934, 6.142], [1.333, 4.062, 6.383], [7.003, 1.366, 11.29], [1.758, 7.819, 11.503], [7.328, 5.439, 12.37], [3.473, 9.803, 11.225], [9.097, 10.41, 7.359], [0.47, 3.595, 11.738], [2.568, 8.235, 5.398], [3.468, 2.039, 11.339], [8.727, 3.839, 7.027], [0.018, 9.781, 11.836], [7.035, 1.283, 9.653], [7.56, 3.459, 5.938], [8.841, 5.819, 11.8], [10.188, 4.301, 6.39], [6.995, 2.881, 11.847], [1.618, 2.688, 5.549], [0.97, 7.788, 8.751], [1.412, 6.232, 8.957], [9.848, 0.684, 11.383], [4.386, 8.223, 7.475], [0.078, 2.026, 11.952], [6.209, 0.022, 7.394], [9.85, 0.756, 9.773], [0.701, 8.116, 7.216], [10.209, 9.089, 5.198], [0.562, 3.959, 10.15], [3.36, 3.658, 11.529], [6.171, 10.5, 5.764], [0.667, 1.459, 7.654], [8.568, 5.978, 10.201], [4.762, 4.259, 12.133], [4.107, 7.416, 10.007], [5.818, 1.536, 5.303], [7.659, 10.104, 5.188], [1.819, 3.884, 7.905], [4.148, 8.184, 5.853], [5.887, 1.155, 8.504], [1.2, 8.951, 5.912], [4.926, 4.071, 5.75], [9.696, 1.158, 8.244], [5.078, 9.391, 5.263], [9.813, 4.595, 12.281], [6.328, 4.343, 11.644], [1.77, 10.483, 5.924], [5.759, 2.565, 7.713], [6.072, 9.9, 20.086], [4.306, 2.442, 25.387], [0.305, 9.446, 23.799], [9.416, 2.313, 19.987], [10.411, 2.132, 17.016], [5.017, 9.449, 21.745], [6.972, 7.692, 24.284], [5.719, 6.974, 16.926], [4.308, 5.941, 25.386], [3.162, 0.693, 25.809], [9.531, 4.115, 21.849], [5.605, 7.691, 25.757], [1.5, 7.714, 22.175], [0.308, 5.944, 23.799], [5.556, 9.445, 23.8], [0.782, 0.306, 19.614], [0.353, 4.192, 25.754], [8.082, 2.442, 23.996], [8.084, 5.943, 23.994], [5.431, 5.828, 21.713], [6.863, 2.486, 20.39], [8.941, 9.448, 20.284], [6.717, 4.195, 22.169], [8.087, 4.183, 20.451], [1.014, 8.238, 19.829], [9.478, 0.716, 22.012], [8.412, 4.193, 25.807], [0.219, 5.942, 21.705], [5.553, 2.444, 23.8], [3.164, 7.693, 25.808], [3.382, 7.38, 18.76], [9.511, 7.67, 21.967], [0.302, 2.441, 23.796], [9.557, 2.441, 25.383], [3.161, 4.193, 25.812], [0.001, 7.295, 16.541], [5.603, 4.192, 25.756], [9.56, 9.442, 25.387], [6.587, 0.648, 22.226], [9.557, 5.941, 25.384], [0.356, 0.694, 25.756], [9.792, 0.904, 18.41], [1.721, 4.193, 24.283], [2.834, 9.444, 23.997], [2.755, 0.862, 20.187], [5.556, 5.942, 23.799], [3.165, 9.343, 20.67], [6.774, 5.862, 20.248], [1.485, 4.226, 22.238], [8.414, 0.694, 25.811], [4.308, 9.443, 25.386], [6.971, 0.693, 24.285], [6.64, 7.771, 22.04], [0.132, 9.482, 21.596], [8.109, 7.542, 20.519], [4.085, 0.783, 21.88], [2.831, 2.444, 23.998], [2.835, 5.942, 23.997], [5.277, 2.454, 21.631], [5.604, 0.694, 25.758], [1.72, 0.692, 24.282], [5.611, 0.67, 18.498], [4.148, 4.227, 21.41], [8.083, 9.443, 24.003], [1.722, 7.693, 24.282], [4.434, 7.123, 13.919], [8.414, 7.69, 25.81], [0.355, 7.694, 25.755], [6.97, 4.193, 24.282], [5.049, 4.644, 18.171], [7.914, 0.698, 20.73], [0.274, 2.401, 21.648], [7.786, 0.779, 18.629], [6.925, 8.132, 16.983], [1.949, 2.736, 20.424], [7.865, 7.793, 18.415], [2.001, 2.126, 15.032], [2.585, 7.564, 20.214], [1.995, 5.8, 20.455], [3.812, 8.719, 16.22], [3.062, 9.694, 17.149], [1.802, 7.75, 14.592], [4.514, 1.887, 19.728], [9.455, 9.781, 17.153], [2.45, 3.366, 17.437], [3.213, 5.897, 16.061], [4.133, 7.368, 21.438], [2.551, 4.136, 21.049], [0.111, 8.915, 16.122], [10.147, 9.236, 14.549], [6.303, 3.914, 17.337], [0.712, 4.496, 15.598], [6.147, 9.706, 17.062], [7.824, 7.969, 15.576], [1.297, 3.06, 16.244], [1.485, 0.638, 22.084], [9.328, 5.93, 20.146], [7.778, 4.092, 18.278], [1.575, 9.764, 16.665], [5.898, 2.203, 17.135], [6.482, 4.597, 15.819], [3.346, 7.332, 15.187], [3.635, 0.06, 18.262]]}, "structure_after_r2SCAN": {"cell_angstrom": [10.5, 10.5, 31.0], "elements": "Si O Si O O Si Si O Si O O O O Si O Si O O O O Si O Si O O Si Si Si O O O O Si O O Si O O O Si O O O Si O Si O O O O O O O Si Si O O O O O O O Si Si Si O Si O O Si O O O Hf O O O Hf Hf O Hf O O O O O O O O O O Hf O O O Hf O O O Hf O O O O O Hf O O O Hf O Hf O Hf Hf O Hf O O O O O Hf Hf O Hf Hf O O O Hf O Hf Hf O O Hf O O O Hf O Hf Hf O Tc O O O Tc O O Be O O O O O O Be Tc O Tc O O O Tc O O O O O O Tc O", "tags": "0000110001101111111110100001111010101101010011010100110011100000000011001221112122121221222111111121221122212212212212111222111122122112212221111111111111111111111111111111111", "positions_angstrom": [[4.75, 7.036, 8.536], [2.42, 5.132, 5.79], [0.911, 1.338, 6.055], [9.968, 1.146, 5.286], [8.305, 0.651, 11.886], [7.337, 5.634, 9.193], [4.015, 5.354, 6.167], [6.361, 6.863, 8.746], [9.177, 10.267, 5.719], [10.267, 8.107, 9.793], [5.638, 0.61, 11.736], [8.077, 5.046, 7.888], [1.963, 3.862, 12.377], [4.241, 0.685, 10.907], [6.359, 4.63, 10.032], [0.136, 8.222, 11.387], [3.11, 4.45, 10.127], [9.628, 7.204, 12.188], [4.533, 0.776, 9.31], [2.156, 8.822, 9.159], [1.742, 4.679, 9.285], [4.184, 5.686, 7.776], [2.933, 8.448, 10.529], [8.884, 2.545, 8.0], [4.571, 6.675, 5.379], [6.017, 2.934, 6.142], [1.333, 4.062, 6.383], [6.997, 1.361, 11.283], [1.745, 7.817, 11.494], [7.325, 5.431, 12.372], [3.459, 9.809, 11.224], [9.097, 10.41, 7.359], [0.469, 3.592, 11.73], [2.568, 8.235, 5.398], [3.476, 2.044, 11.34], [8.727, 3.839, 7.027], [0.008, 9.779, 11.849], [7.034, 1.285, 9.652], [7.56, 3.459, 5.938], [8.836, 5.814, 11.794], [10.188, 4.301, 6.39], [6.982, 2.875, 11.843], [1.618, 2.688, 5.549], [0.97, 7.788, 8.751], [1.414, 6.234, 8.961], [9.845, 0.683, 11.382], [4.386, 8.223, 7.475], [0.073, 2.026, 11.952], [6.209, 0.022, 7.394], [9.849, 0.756, 9.776], [0.701, 8.116, 7.216], [10.209, 9.089, 5.198], [0.566, 3.961, 10.149], [3.36, 3.66, 11.526], [6.171, 10.5, 5.764], [0.667, 1.459, 7.654], [8.561, 5.975, 10.202], [4.76, 4.264, 12.132], [4.103, 7.417, 10.006], [5.818, 1.536, 5.303], [7.659, 10.104, 5.188], [1.819, 3.884, 7.905], [4.148, 8.184, 5.853], [5.887, 1.155, 8.504], [1.2, 8.951, 5.912], [4.926, 4.071, 5.75], [9.696, 1.158, 8.244], [5.078, 9.391, 5.263], [9.81, 4.591, 12.271], [6.325, 4.34, 11.636], [1.77, 10.483, 5.924], [5.759, 2.565, 7.713], [5.502, 9.645, 20.098], [3.712, 2.14, 25.41], [-0.288, 9.144, 23.821], [8.87, 2.071, 20.027], [9.935, 1.975, 17.016], [4.456, 9.157, 21.744], [6.378, 7.39, 24.307], [5.196, 6.781, 16.791], [3.714, 5.639, 25.408], [2.569, 0.391, 25.831], [8.965, 3.824, 21.901], [5.011, 7.389, 25.779], [0.919, 7.417, 22.185], [-0.286, 5.642, 23.821], [4.962, 9.143, 23.823], [0.221, 0.093, 19.595], [-0.241, 3.89, 25.776], [7.488, 2.14, 24.018], [7.49, 5.64, 24.016], [4.861, 5.533, 21.732], [6.307, 2.178, 20.406], [8.36, 9.126, 20.363], [6.136, 3.887, 22.19], [7.539, 3.872, 20.487], [0.425, 8.02, 19.844], [8.913, 0.439, 22.035], [7.818, 3.89, 25.829], [-0.346, 5.649, 21.73], [4.959, 2.141, 23.822], [2.57, 7.391, 25.83], [2.729, 7.174, 18.699], [8.927, 7.347, 22.012], [-0.291, 2.139, 23.818], [8.964, 2.139, 25.406], [2.568, 3.891, 25.834], [-0.451, 7.177, 16.302], [5.01, 3.889, 25.778], [8.966, 9.139, 25.409], [6.025, 0.343, 22.243], [8.963, 5.639, 25.406], [-0.238, 0.391, 25.778], [9.266, 0.739, 18.389], [1.127, 3.89, 24.305], [2.24, 9.141, 24.019], [2.206, 0.569, 20.173], [4.962, 5.64, 23.822], [2.599, 9.057, 20.682], [6.225, 5.548, 20.287], [0.931, 3.947, 22.249], [7.82, 0.392, 25.833], [3.714, 9.141, 25.408], [6.377, 0.39, 24.308], [6.05, 7.469, 22.056], [-0.459, 9.174, 21.65], [7.541, 7.225, 20.54], [3.523, 0.484, 21.893], [2.237, 2.141, 24.02], [2.241, 5.639, 24.019], [4.721, 2.153, 21.651], [5.01, 0.392, 25.78], [1.126, 0.39, 24.304], [5.084, 0.446, 18.517], [3.578, 3.928, 21.447], [7.489, 9.141, 24.025], [1.129, 7.39, 24.305], [3.876, 7.423, 13.557], [7.82, 7.388, 25.833], [-0.239, 7.392, 25.777], [6.376, 3.89, 24.305], [4.569, 4.493, 18.115], [7.367, 0.391, 20.744], [-0.289, 2.101, 21.667], [7.27, 0.524, 18.65], [6.411, 7.912, 16.969], [1.405, 2.439, 20.461], [7.272, 7.511, 18.446], [1.473, 1.709, 14.995], [1.975, 7.294, 20.183], [1.444, 5.552, 20.431], [3.346, 8.624, 16.101], [2.575, 9.531, 17.075], [1.266, 7.945, 14.428], [3.956, 1.625, 19.757], [9.002, 9.569, 17.201], [2.034, 3.143, 17.267], [2.747, 5.878, 15.543], [3.564, 7.049, 21.347], [2.016, 3.782, 21.102], [-0.372, 8.826, 16.031], [9.567, 9.309, 14.539], [5.806, 3.69, 17.327], [0.301, 4.161, 15.369], [5.649, 9.487, 17.087], [7.38, 7.816, 15.607], [0.841, 2.772, 16.132], [0.91, 0.324, 22.099], [8.789, 5.628, 20.173], [7.261, 3.81, 18.31], [1.091, 9.648, 16.627], [5.346, 1.99, 17.149], [6.071, 4.342, 15.814], [2.838, 7.421, 14.878], [3.121, -0.194, 18.266]]}, "run_times": ["melt and quench of 2 cells with the learned potential PET-MAD, 64 runs (175 atoms): 2,237 to 7,540 s each on 4 vCPUs (AMD EPYC, Intel Xeon).", "r²SCAN relaxation, 126 runs (175 atoms): 213 to 1,659 s each on 16 vCPUs (AMD EPYC, Intel Xeon).", "HSE06 single point, 3 runs (175 atoms): 982 to 1,616 s each on 16 vCPUs (AMD EPYC, Intel Xeon)."]}